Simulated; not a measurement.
{"formula": "Sr2NiAgAs4", "space_group": "Amm2", "property": "electric field gradients and quadrupole couplings", "method": {"name": "r²SCAN", "program": "our DFT code", "known_error": "In our tests on 74 crystals, 83 quadrupole couplings of various elements lay typically 10% from the measured ones, and within 25% four times in five, though small ones can be far off."}, "notes": ["The gradients are for atoms at rest. Vzz is the tensor's principal value of largest size. A coupling is the size of eQVzz/h, for the isotope's tabulated quadrupole moment Q (Stone, IAEA, INDC(NDS)-0833, 2021). A site's number counts its element's sites in the structure's order.", "The gradient at Ni is less sure than the known error says. In our repeats of gradients over 0.3 × 10²¹ V/m² that passed our other checks, our DFT code's and VASP's sizes differed by over a quarter at 17 of 48 sites of Ni and 12 of 44 of Ir, against 4% of all others."], "caution": "Some of these results are doubtful; see the notes after them.", "structure": {"cell": {"a": 4.602, "b": 4.452, "c": 17.029}, "sites": [["Sr", "2a", 0, 0, 0], ["Sr", "2b", 0.5, 0, 0.2106], ["Ni", "2a", 0, 0, 0.7907], ["Ag", "2b", 0.5, 0, 0.4311], ["As", "2a", 0, 0, 0.3494], ["As", "2a", 0, 0, 0.6484], ["As", "2b", 0.5, 0, 0.5802], ["As", "2b", 0.5, 0, 0.8455]], "relaxed_in": "r²SCAN", "starting_structure": "a calculated one from the Open Quantum Materials Database"}, "values": {"sites": {"Sr1": {"Vzz_1e21_V_per_m2": 1.02, "asymmetry": 0.07, "isotope": "87Sr", "quadrupole_coupling_size_MHz": 7.54, "highest_NQR_line_MHz": 1.26}, "Sr2": {"Vzz_1e21_V_per_m2": 1.63, "asymmetry": 0.29, "isotope": "87Sr", "quadrupole_coupling_size_MHz": 12.0, "highest_NQR_line_MHz": 1.99}, "Ni": {"Vzz_1e21_V_per_m2": -3.43, "asymmetry": 0.96, "isotope": "61Ni", "quadrupole_coupling_size_MHz": 13.5, "highest_NQR_line_MHz": 7.7}, "Ag": {"Vzz_1e21_V_per_m2": -3.28, "asymmetry": 0.63}, "As1": {"Vzz_1e21_V_per_m2": -15.4, "asymmetry": 0.75, "Vzz_axis": "along c", "isotope": "75As", "quadrupole_coupling_size_MHz": 116, "highest_NQR_line_MHz": 63.1}, "As2": {"Vzz_1e21_V_per_m2": 25.1, "asymmetry": 0.39, "Vzz_axis": "along a", "isotope": "75As", "quadrupole_coupling_size_MHz": 188, "highest_NQR_line_MHz": 96.5}, "As3": {"Vzz_1e21_V_per_m2": 24.5, "asymmetry": 0.5, "Vzz_axis": "along a", "isotope": "75As", "quadrupole_coupling_size_MHz": 184, "highest_NQR_line_MHz": 95.7}, "As4": {"Vzz_1e21_V_per_m2": -15.0, "asymmetry": 0.39, "Vzz_axis": "along c", "isotope": "75As", "quadrupole_coupling_size_MHz": 113, "highest_NQR_line_MHz": 57.8}}}, "ground_state": {"method": "r²SCAN", "program": "our DFT code", "energy_above_hull_meV_per_atom": 87, "magnetic_order": "none"}, "notes_on_the_results": {"notes": ["By Löwdin's projections, As1's p orbital along the axis of Vzz holds 1.40 electrons, and the two across it 1.15 each on average; As2's p orbital along the axis of Vzz holds 0.93 electrons, and the two across it 1.34 each on average; As3's p orbital along the axis of Vzz holds 0.95 electrons, and the two across it 1.35 each on average. These counts move charge from anions to cations, so they compare only between sites with like neighbours, and to about 0.03 electron. In our tests such counts followed large changes of a gradient, but not always those of about 10%.", "At Sr1, Sr2, Ni and Ag, a coarser mesh of k-points may change the gradient by up to a quarter, or by 0.04 × 10²¹ V/m² where it is small.", "Where the asymmetry is near 1, Vzz's sign and axis say little."]}, "run_times": {"this_property": ["Our DFT code, r²SCAN single point with electric field gradients, 2 runs (8 atoms): 38 s (1,050 k-points) and 61 s (2,400 k-points) on 16 vCPUs (Intel Xeon).", "Our DFT code, r²SCAN single point (8 atoms, 540 k-points): 1.7 min on 4 vCPUs (Intel Xeon).", "Together these used 33 vCPU-minutes."]}}